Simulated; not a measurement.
{"formula": "FrWF6", "space_group": "C2/c", "property": "phonon spectrum", "method": {"name": "harmonic phonons by finite displacements in r²SCAN+U", "program": "Our DFT code for the forces and phonopy 4.13 for the interpolation, with our own scripts for the force constants and sums", "known_error": "In our tests of r²SCAN, 11 of 136 crystals with a measured structure had an imaginary mode, and in 7 crystals whose lowest mode was at 20i to 73i cm⁻¹, VASP's lay within 9 cm⁻¹ of it."}, "notes": ["The LO–TO splitting is from Born charges and ε∞ found by perturbation theory in our DFT code with PBEsol+U, on the crystal as relaxed in PBEsol+U, with a U of 6.2 eV on W, so the longitudinal modes and the highest frequency are less sure than the rest.", "The zone's boundary is listed only where a wave doubles the cell.", "A negative frequency is an imaginary one.", "Wavevectors q are in the reciprocal axes of the conventional cell.", "The vibrations are calculated without spin–orbit coupling, which can shift them with such heavy atoms.", "The remaining notes are on the crystal's structure and ground state.", "Nearly all the compounds of Fr from which the hull is built are copies of like elements' compounds, so a missing competing phase is likelier than usual.", "The gap in r²SCAN+U may be too narrow, but a U on Mo or W can also open a gap in a crystal that is really a metal.", "The magnetic orders were compared without spin–orbit coupling, which is strong on W, and can change which is lowest.", "r²SCAN+U can choose the wrong magnetic order, or give one to a crystal that really has none.", "A U can give moments to a compound with one d electron that really has none, as it does the metal SrVO₃, and VO₂, whose ions really pair."], "caution": "Some of these results are doubtful; see the notes after them.", "values": {"has_imaginary_modes": null, "highest_frequency_cm-1": 684, "optical_frequencies_at_gamma_cm-1": [30, 34, 36, 36, 42, 46, 46, 53, 56, 56, 59, 67, 68, 77, 77, 129, 129, 148, 154, 170, 170, 206, 208, 211, 211, 249, 257, 259, 260, 264, 268, 272, 272, 405, 406, 465, 470, 560, 561, 585, 594, 602, 657, 682, 682], "frequencies_at_zone_boundary_cm-1": {"q = (1/2, 1/2, 1/2)": [9, 19, 27, 38, 39, 40, 41, 42, 45, 48, 54, 55, 56, 59, 59, 62, 73, 74, 125, 129, 141, 142, 170, 172, 207, 215, 230, 232, 251, 254, 256, 257, 265, 267, 273, 273, 423, 437, 470, 475, 568, 579, 595, 602, 611, 622, 682, 682], "q = (1, 0, 0)": [12, 14, 19, 24, 34, 35, 38, 39, 42, 46, 50, 56, 56, 58, 63, 68, 75, 77, 135, 138, 151, 154, 169, 174, 203, 203, 214, 214, 251, 252, 254, 257, 268, 271, 275, 277, 382, 390, 472, 500, 559, 569, 592, 602, 630, 651, 682, 682], "q = (0, 0, 1/2)": [15, 15, 21, 21, 24, 24, 43, 43, 47, 47, 54, 54, 65, 65, 69, 69, 77, 77, 129, 129, 155, 155, 170, 170, 206, 206, 212, 212, 257, 257, 259, 259, 269, 269, 272, 272, 406, 406, 467, 467, 561, 561, 593, 593, 656, 656, 682, 682], "q = (1, 0, 1/2)": [16, 16, 27, 27, 30, 30, 40, 40, 42, 42, 53, 53, 56, 56, 66, 66, 76, 76, 136, 136, 152, 152, 171, 171, 203, 203, 214, 214, 251, 251, 256, 256, 269, 269, 276, 276, 384, 384, 483, 483, 565, 565, 604, 604, 635, 635, 682, 682], "q = (1/2, 1/2, 0)": [20, 24, 24, 31, 33, 34, 47, 47, 48, 49, 53, 54, 55, 57, 60, 62, 73, 73, 125, 129, 142, 142, 170, 171, 209, 212, 231, 231, 252, 252, 257, 257, 265, 268, 271, 274, 422, 437, 471, 472, 570, 581, 598, 606, 609, 616, 682, 682]}, "dispersion_cm-1": {"(ζ, 0, 0)": {"ζ = 0": [0, 0, 0, 30, 35, 36, 36, 41, 46, 46, 53, 56, 57, 67, 68, 73, 77, 77, 129, 129, 151, 154, 170, 171, 206, 208, 211, 213, 250, 257, 259, 260, 268, 272, 272, 275, 405, 406, 465, 470, 561, 564, 594, 594, 648, 657, 682, 682], "ζ = 1/2*": [15, 16, 23, 24, 26, 29, 38, 42, 44, 46, 53, 53, 56, 64, 68, 70, 76, 77, 132, 134, 152, 153, 170, 173, 205, 205, 213, 213, 250, 253, 258, 259, 267, 272, 275, 276, 393, 398, 471, 482, 560, 567, 593, 601, 641, 650, 682, 682], "ζ = 1": [12, 14, 19, 24, 34, 35, 38, 39, 42, 46, 50, 56, 56, 58, 63, 68, 75, 77, 135, 138, 151, 154, 169, 174, 203, 203, 214, 214, 251, 252, 254, 257, 268, 271, 275, 277, 382, 390, 472, 500, 559, 569, 592, 602, 630, 651, 682, 682]}, "(0, ζ, 0)": {"ζ = 0": [0, 0, 0, 30, 34, 36, 37, 41, 46, 46, 56, 56, 59, 62, 67, 68, 77, 77, 129, 130, 148, 155, 170, 170, 206, 208, 211, 228, 249, 259, 260, 260, 264, 271, 272, 272, 405, 406, 465, 470, 560, 585, 588, 602, 619, 657, 682, 682], "ζ = 1/3*": [-10, 18, 23, 29, 31, 40, 40, 46, 47, 51, 54, 56, 56, 56, 65, 67, 72, 73, 126, 128, 143, 144, 170, 170, 207, 212, 226, 232, 249, 257, 257, 259, 263, 268, 269, 274, 423, 427, 467, 469, 570, 579, 598, 601, 615, 626, 682, 684], "ζ = 1/2*": [-7, 21, 29, 36, 36, 40, 41, 42, 47, 51, 53, 53, 57, 59, 61, 62, 72, 74, 126, 128, 142, 142, 171, 171, 207, 214, 230, 232, 250, 255, 257, 257, 264, 267, 272, 274, 429, 429, 468, 474, 573, 580, 603, 605, 608, 611, 681, 684], "ζ = 1": [12, 14, 19, 24, 34, 35, 38, 39, 42, 46, 50, 56, 56, 58, 63, 68, 75, 77, 135, 138, 151, 154, 169, 174, 203, 203, 214, 214, 251, 252, 254, 257, 268, 271, 275, 277, 382, 390, 472, 500, 559, 569, 592, 602, 630, 651, 682, 682]}, "(0, 0, ζ)": {"ζ = 0": [0, 0, 0, 30, 34, 36, 36, 41, 46, 46, 53, 56, 57, 67, 68, 72, 77, 77, 129, 130, 154, 155, 170, 171, 206, 208, 211, 212, 257, 258, 259, 260, 268, 269, 272, 272, 405, 406, 465, 470, 561, 562, 592, 594, 652, 657, 682, 682], "ζ = 1/4*": [8, 11, 11, 25, 30, 33, 39, 43, 46, 46, 53, 56, 60, 67, 68, 71, 77, 77, 129, 130, 154, 155, 170, 171, 206, 207, 211, 212, 257, 258, 259, 260, 269, 269, 272, 272, 405, 406, 466, 469, 561, 562, 592, 593, 654, 657, 682, 682], "ζ = 1/2": [15, 15, 21, 21, 24, 24, 43, 43, 47, 47, 54, 54, 65, 65, 69, 69, 77, 77, 129, 129, 155, 155, 170, 170, 206, 206, 212, 212, 257, 257, 259, 259, 269, 269, 272, 272, 406, 406, 467, 467, 561, 561, 593, 593, 656, 656, 682, 682]}}, "density_of_states": {"bin_width_cm-1": 40, "percent_of_modes": [13, 24, 0, 8, 4, 8, 17, 0, 0, 1, 3, 4, 1, 0, 6, 5, 1, 4], "percent_imaginary": 0.2}, "mean_frequency_cm-1": null, "zero_point_energy_meV_per_atom": null, "vibrational_entropy_J_per_K_mol_atoms": null, "isochoric_heat_capacity_J_per_K_mol_atoms": null}, "structure": {"cell": {"a": 11.404, "b": 5.107, "c": 11.136, "beta": 99.04}, "sites": [["Fr", "4e", 0, 0.1225, 0.25], ["W", "4c", 0.25, 0.25, 0], ["F", "8f", 0.1127, 0.3925, 0.9002], ["F", "8f", 0.1487, 0.0281, 0.5324], ["F", "8f", 0.215, 0.408, 0.144]], "relaxed_in": "r²SCAN+U (U = 3 eV on W)", "starting_structure": "a guess, made by putting other elements into another crystal's structure, with its cell estimated from like compounds, by learned potentials and a fit to DFT's volumes"}, "ground_state": {"method": "r²SCAN+U", "program": "our DFT code", "energy_above_hull_meV_per_atom": 0, "magnetic_order": "ferromagnetic", "kind_of_order_is_decided_in_this_method": false}, "notes_on_the_results": {"notes": ["The force constants are from frozen waves at 6 distinct wavevectors, on a superlattice that is at least 10 Å across. One more wave was calculated, where the interpolation was imaginary. One further wave was calculated apart, and the interpolation doesn't use it.", "It isn't settled whether any mode is imaginary. The lowest calculated mode is 2i cm⁻¹ at q = (0, 2/5, 0). That mode's stiffness is within the calculation's noise of zero. It has 44% of its kinetic energy on Fr, 35% on W and 21% on F.", "The optical frequencies at Γ are without the shift of the longitudinal modes, which takes none above the highest.", "The sums over the modes don't count as values, since they need every mode to be real, which is in doubt. With every imaginary mode, which is 0.2% of all, taken as a real one of the same size, the sums over the zone give a mean frequency of 238 cm⁻¹, a zero-point energy of 44.2 meV per atom, and at 298 K an entropy of 36.0 and a heat capacity of 21.4 J/(K·mol of atoms). The lowest gap in the spectrum runs from 77 to 125 cm⁻¹.", "The forces are those of its calculated ferromagnetic order at 0 K.", "The dispersion's lines are in the reciprocal axes of the conventional cell, and run from Γ up to the wave that doubles the primitive cell. A point with * is interpolated, which is least sure for the lowest branches, and can make a real mode imaginary. At ζ = 0 the longitudinal modes have their shift for that direction. A mode with * that lies below the lowest calculated one may be the interpolation's own error. Here the interpolation may well make the lowest modes too soft.", "The remaining notes are on the crystal's structure and ground state.", "The magnetic order is undecided, since the lowest states are too close to rank with confidence."]}, "run_times": {"this_property": ["Our DFT code, r²SCAN+U single point, 146 runs (spin-polarised): from 59 s (16 atoms, 120 k-points) to 48 min (80 atoms, 24 k-points) on 16 vCPUs, summing to 16 h.", "Our DFT code, PBEsol+U single point, 4 runs (16 atoms, spin-polarised): from 10 s (24 k-points, light settings) to 25 s (30 k-points) on 4 vCPUs (AMD EPYC), summing to 67 s.", "Our DFT code, PBEsol+U single point (16 atoms, 144 k-points, spin-polarised): 41 s on 16 vCPUs (Intel Xeon).", "Our DFT code, PBEsol+U search for the lowest filling of the orbitals, 2 runs (16 atoms, 9 k-points, spin-polarised, light settings): 9 to 74 s each on 4 vCPUs (AMD EPYC).", "Our DFT code, PBEsol+U relaxation (16 atoms, 30 k-points, spin-polarised, 11 steps): 2.1 min on 16 vCPUs (Intel Xeon).", "Our DFT code, PBEsol+U single point with band energies, 2 runs (16 atoms, 144 k-points, spin-polarised): 20 s (bands at 76 k-points) and 35 s (bands at 42 k-points) on 16 vCPUs.", "Our DFT code, PBEsol+U DFPT permittivity and Born charges with their ground state (16 atoms, 50 k-points, 72-point k-mesh for the field's response in a reduced basis, spin-polarised): 5.1 min on 16 vCPUs (Intel Xeon).", "phonopy, phonon spectrum and thermal properties from given force constants (16 atoms): 15 s on 4 vCPUs (Intel Xeon).", "phonopy, phonon density of states from given force constants (16 atoms): 7 s on 4 vCPUs (Intel Xeon).", "phonopy, phonon dispersion from given force constants (16 atoms): 1 s on 4 vCPUs (Intel Xeon).", "Together these used 254 vCPU-hours."]}}